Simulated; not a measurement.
{"material": "amorphous SiO₂/largely crystalline HfO₂ with an oxide layer of 75% Al and 25% Hg", "family": "dipole layers between amorphous silica and largely crystalline hafnia", "design": {"dopant": "Al", "codopant": "Hg", "share": 25}, "added_cations_1e14_per_cm2": {"Al": 5.44, "Hg": 1.81}, "method": "Learned potentials made this structure. NEP89 quenched the two films, and PET-MAD relaxed them, and then, with every mass set to 25 u, melted the middle of the stack at 5000 K, held it at 3200 K for 4.5 ps, cooled it to 1400 K in 9 ps and then to 100 K, and relaxed it. r²SCAN at 500 eV (PAW, Γ point, dipole correction) then relaxed it for up to 12 steps, towards 0.12 eV/Å. Atoms tagged 0 stayed where the potentials put them, and those tagged 2 moved as one body. The undoped stacks' and crystalline oxides' values were calculated beforehand in the DFT code, with the same PAW files. A threshold shift is the vacuum step of a blank, which is the same stack with a layer of HfO₂, less this stack's.", "check_against_measurements": "This method missed its check: for six elements, differences between mean shifts were 0.32 V off, where 0.25 was allowed and predicting no change gives 0.44. That supports a large change's direction, and not its size. The other quantities are unchecked. Measured with Al alone, in other stacks: +40 mV for each 10¹⁴/cm² (Suarez-Segovia et al., IEEE Electron Device Letters), and +0.12 V for 0.56 nm of its oxide (Zheng et al., IEEE Transactions on Electron Devices, 2022). No measured shift was compared for Hg.", "limits": "There is no silicon channel, gate metal or fixed charge, and the layer was put at the interface by hand. The potentials have no explicit long-range electrostatics. PET-MAD's energies favour large dipoles more than r²SCAN's do, so it probably exaggerates differences between layers. The slab's free faces can set its gap. The melt's height is fixed by an assumed volume for each oxide, which the added thickness mostly repeats.", "note": "This is one small glass. Its step scatters from glass to glass by 0.6 to 1.2 V, depending on the layer, so only the mean of many is a prediction. A state's shares are as the DFT code divides it among the atoms, and another division would give other shares.", "zero_of_the_shifts": "The blank only adds HfO₂ to HfO₂, which should shift nothing, yet its vacuum step lies 0.26 ± 0.05 V from that of the stack with no layer, for an unknown cause. So the zero of these shifts is unsure by about that much, and those from the blank were mostly more negative than the measured ones.", "threshold_shift_of_all_cells_V": {"mean": -0.363, "standard_error": 0.088, "cells": 101, "mean_from_the_stack_with_no_layer": -0.082}, "r2SCAN": {"vacuum_step_hafnia_less_silica_eV": -1.154, "slab_gap_eV": 2.643, "highest_filled_state_shares": {"O": 0.93, "Si": 0.0, "Hf": 0.03, "Hg": 0.02, "Al": 0.01}, "lowest_empty_state_shares": {"O": 0.47, "Si": 0.05, "Hf": 0.0, "Hg": 0.48, "Al": 0.0}, "threshold_shift_V": -0.845, "largest_force_left_eV_per_angstrom": 0.115, "dopants": {"Al": {"effective_coordination_number": 4.08, "oxygen_bond_angstrom": 1.778, "share_of_its_oxygens_on_Si": 0.24, "share_of_its_oxygens_on_Hf": 0.71}, "Hg": {"effective_coordination_number": 3.39, "oxygen_bond_angstrom": 2.196, "share_of_its_oxygens_on_Si": 0.88, "share_of_its_oxygens_on_Hf": 0.25}}, "Si_O_Si_bridges": 43, "oxygens_on_one_Si": 10, "O_O_bonds": 0}, "HSE06_on_that_structure": {"vacuum_step_hafnia_less_silica_eV": -1.247, "slab_gap_eV": 3.8}, "structure_from_the_learned_potentials": {"cell_angstrom": [10.5, 10.5, 28.0], "elements": "O O O O Si O O Si O O O Si O O Si O O Si O O O O O O O O O O Si O Si O Si O O Si O Si O O O O Si O Si O O Si O O Si Si Si O O Si O O O O O Si Si O Si Si O Si Si Si O O O O O O O O O O O Hf Hf O Hf Hf O O O O O O O O O O O O O Hf O Hf O Hf O O O Hf O O O O Hf O O O O O Hf O Hf O Hf Hf Hf Hf Hf Hf Hf Hf O O O Hf Hf O O Hf O O O Hf O Hf O O O Hg Al Al Hg Al O O O Al O O O O Al Al O", "tags": "1011110101001111001100110100100110001000100101010101011100000001010010011121111122212121112221212222221212111222111122121121111121221222222211121111111111111111111", "positions_angstrom": [[0.984, 1.953, 9.757], [8.316, 8.392, 5.329], [5.415, 4.048, 11.536], [1.557, 0.229, 12.146], [2.051, 4.514, 11.731], [8.508, 4.574, 12.373], [6.318, 6.711, 5.15], [4.379, 2.826, 11.194], [1.421, 1.264, 5.404], [5.93, 9.952, 10.41], [6.534, 1.057, 5.829], [5.37, 5.598, 5.842], [3.493, 10.437, 10.159], [4.658, 5.238, 9.396], [8.521, 8.434, 13.262], [0.583, 3.773, 11.736], [9.181, 1.003, 5.471], [1.27, 0.757, 8.701], [7.11, 8.612, 12.474], [9.65, 1.786, 11.792], [0.269, 9.429, 5.605], [5.67, 9.144, 5.637], [9.055, 7.094, 12.415], [3.194, 7.34, 9.122], [2.613, 5.385, 7.445], [6.826, 6.134, 10.997], [7.86, 4.992, 8.007], [8.038, 2.604, 7.187], [5.351, 5.504, 10.85], [3.978, 0.631, 5.605], [2.709, 4.539, 6.061], [9.237, 6.017, 10.111], [2.923, 7.045, 10.708], [3.137, 3.019, 6.358], [5.168, 0.045, 7.903], [8.206, 8.943, 8.229], [1.177, 9.899, 9.618], [0.126, 0.5, 5.988], [1.202, 4.577, 5.469], [2.591, 0.856, 7.774], [2.987, 3.576, 10.8], [9.595, 8.329, 7.651], [6.825, 8.054, 5.912], [4.31, 6.638, 11.476], [2.78, 1.459, 6.274], [4.988, 1.945, 9.933], [8.992, 4.563, 5.667], [8.35, 5.912, 11.52], [10.44, 6.802, 5.677], [4.018, 2.013, 12.516], [10.389, 5.257, 6.15], [2.206, 9.936, 10.947], [3.793, 6.082, 8.286], [9.718, 8.447, 17.191], [9.416, 3.524, 9.643], [6.106, 9.772, 12.027], [3.939, 5.173, 5.173], [8.042, 10.459, 7.664], [7.034, 8.044, 7.541], [0.086, 0.824, 7.6], [4.993, 6.322, 7.243], [9.786, 8.22, 6.035], [7.77, 4.099, 6.657], [8.247, 8.877, 9.812], [9.235, 4.966, 8.876], [4.928, 0.363, 9.513], [6.305, 4.276, 5.999], [5.329, 0.082, 6.28], [10.368, 2.716, 10.668], [7.97, 1.132, 6.552], [10.423, 5.112, 7.784], [2.237, 8.355, 11.379], [9.941, 7.051, 19.273], [9.921, 3.519, 19.192], [5.859, 7.062, 22.795], [7.274, 9.41, 17.378], [1.962, 3.482, 18.791], [4.707, 3.591, 19.211], [6.49, 0.634, 12.762], [5.075, 0.053, 19.034], [8.621, 1.811, 21.033], [1.901, 8.808, 22.422], [4.488, 0.059, 21.322], [4.457, 1.889, 17.363], [9.735, 3.561, 21.322], [3.338, 3.604, 17.362], [5.9, 5.306, 20.839], [7.162, 3.897, 18.594], [3.706, 10.484, 15.272], [7.191, 6.877, 18.312], [8.301, 7.057, 22.848], [3.049, 0.059, 22.846], [3.372, 5.309, 21.034], [8.339, 8.164, 14.817], [0.608, 7.061, 22.794], [1.905, 5.325, 16.978], [5.859, 3.558, 22.797], [0.651, 8.807, 20.837], [3.049, 3.558, 22.85], [1.901, 5.308, 22.422], [8.3, 0.058, 22.846], [7.153, 8.808, 22.423], [4.67, 7.051, 19.195], [1.901, 1.806, 22.422], [9.528, 5.434, 17.363], [0.649, 5.309, 20.835], [2.116, 10.492, 18.979], [0.75, 8.866, 18.665], [1.887, 7.002, 18.884], [3.372, 1.81, 21.033], [8.623, 8.808, 21.033], [8.621, 5.31, 21.032], [9.621, 3.556, 13.679], [10.055, 0.078, 19.145], [4.525, 5.273, 17.214], [8.446, 3.216, 15.3], [8.3, 3.56, 22.849], [5.899, 1.801, 20.84], [5.985, 8.705, 18.589], [0.649, 1.8, 20.838], [3.166, 7.059, 17.311], [7.526, 1.799, 17.41], [7.152, 1.807, 22.424], [4.84, 0.942, 13.928], [3.455, 10.416, 17.25], [0.731, 5.266, 18.678], [0.842, 1.626, 18.703], [8.791, 3.525, 17.41], [4.486, 3.56, 21.326], [5.961, 1.978, 18.664], [3.049, 7.058, 22.847], [5.9, 8.806, 20.839], [0.328, 1.819, 14.145], [9.738, 0.06, 21.32], [7.152, 5.308, 22.424], [3.372, 8.809, 21.032], [0.609, 3.561, 22.791], [4.487, 7.061, 21.323], [5.859, 0.06, 22.795], [0.608, 0.059, 22.794], [2.553, 4.89, 13.176], [5.839, 5.376, 18.757], [2.064, 8.796, 17.083], [9.738, 7.059, 21.32], [2.488, 3.388, 15.493], [4.632, 9.485, 12.786], [1.824, 5.879, 10.838], [3.8, 8.03, 13.993], [2.016, 5.067, 14.871], [8.893, 7.02, 17.865], [10.107, 8.452, 10.636], [10.495, 0.607, 12.863], [0.285, 4.733, 14.581], [9.646, 9.562, 12.863], [8.654, 0.324, 15.308], [1.145, 2.197, 15.661], [1.956, 1.278, 16.907], [10.426, 2.462, 16.957], [4.592, 8.595, 17.167], [5.989, 1.909, 15.096], [8.529, 9.329, 16.142], [7.592, 1.627, 15.61], [2.924, 6.668, 15.215]]}, "structure_after_r2SCAN": {"cell_angstrom": [10.5, 10.5, 28.0], "elements": "O O O O Si O O Si O O O Si O O Si O O Si O O O O O O O O O O Si O Si O Si O O Si O Si O O O O Si O Si O O Si O O Si Si Si O O Si O O O O O Si Si O Si Si O Si Si Si O O O O O O O O O O O Hf Hf O Hf Hf O O O O O O O O O O O O O Hf O Hf O Hf O O O Hf O O O O Hf O O O O O Hf O Hf O Hf Hf Hf Hf Hf Hf Hf Hf O O O Hf Hf O O Hf O O O Hf O Hf O O O Hg Al Al Hg Al O O O Al O O O O Al Al O", "tags": "1011110101001111001100110100100110001000100101010101011100000001010010011121111122212121112221212222221212111222111122121121111121221222222211121111111111111111111", "positions_angstrom": [[1.0, 1.964, 9.733], [8.316, 8.392, 5.329], [5.393, 4.045, 11.517], [1.564, 0.22, 12.119], [2.054, 4.507, 11.646], [8.488, 4.512, 12.298], [6.318, 6.711, 5.15], [4.365, 2.832, 11.135], [1.421, 1.264, 5.404], [5.962, 9.927, 10.333], [6.534, 1.057, 5.829], [5.37, 5.598, 5.842], [3.512, 10.42, 10.148], [4.657, 5.237, 9.383], [8.541, 8.402, 13.194], [0.586, 3.765, 11.671], [9.181, 1.003, 5.471], [1.27, 0.757, 8.701], [7.128, 8.591, 12.422], [9.646, 1.753, 11.723], [0.269, 9.429, 5.605], [5.67, 9.144, 5.637], [9.047, 7.034, 12.399], [3.204, 7.355, 9.101], [2.613, 5.385, 7.445], [6.816, 6.128, 10.981], [7.86, 4.992, 8.007], [8.038, 2.604, 7.187], [5.344, 5.501, 10.837], [3.978, 0.631, 5.605], [2.709, 4.539, 6.061], [9.232, 6.012, 10.101], [2.921, 7.045, 10.678], [3.137, 3.019, 6.358], [5.168, 0.045, 7.903], [8.206, 8.943, 8.229], [1.187, 9.9, 9.601], [0.126, 0.5, 5.988], [1.202, 4.577, 5.469], [2.591, 0.856, 7.774], [2.982, 3.578, 10.7], [9.595, 8.329, 7.651], [6.825, 8.054, 5.912], [4.302, 6.641, 11.446], [2.78, 1.459, 6.274], [4.992, 1.942, 9.897], [8.992, 4.563, 5.667], [8.332, 5.876, 11.5], [10.44, 6.802, 5.677], [3.98, 2.006, 12.439], [10.389, 5.257, 6.15], [2.218, 9.932, 10.926], [3.793, 6.082, 8.286], [9.814, 8.439, 17.0], [9.408, 3.515, 9.613], [6.146, 9.753, 11.942], [3.939, 5.173, 5.173], [8.042, 10.459, 7.664], [7.034, 8.044, 7.541], [0.086, 0.824, 7.6], [4.993, 6.322, 7.243], [9.786, 8.22, 6.035], [7.77, 4.099, 6.657], [8.304, 8.881, 9.809], [9.235, 4.966, 8.876], [4.938, 0.36, 9.496], [6.305, 4.276, 5.999], [5.329, 0.082, 6.28], [10.36, 2.698, 10.622], [7.97, 1.132, 6.552], [10.423, 5.112, 7.784], [2.23, 8.347, 11.35], [10.025, 7.015, 19.056], [10.01, 3.483, 18.997], [5.955, 7.022, 22.586], [7.375, 9.431, 17.246], [2.054, 3.442, 18.588], [4.794, 3.567, 18.999], [6.525, 0.633, 12.644], [5.143, 0.011, 18.839], [8.718, 1.771, 20.824], [1.998, 8.768, 22.212], [4.584, 0.019, 21.113], [4.516, 1.843, 17.186], [9.832, 3.521, 21.113], [3.45, 3.581, 17.188], [5.996, 5.266, 20.63], [7.241, 3.852, 18.408], [3.798, 10.423, 15.12], [7.287, 6.852, 18.09], [8.397, 7.017, 22.638], [3.146, 0.019, 22.637], [3.469, 5.269, 20.825], [8.36, 8.133, 14.747], [0.705, 7.021, 22.584], [1.997, 5.286, 16.781], [5.955, 3.518, 22.588], [0.748, 8.767, 20.627], [3.146, 3.518, 22.64], [1.997, 5.268, 22.212], [8.397, 0.018, 22.636], [7.25, 8.768, 22.214], [4.76, 7.006, 18.986], [1.998, 1.766, 22.212], [9.615, 5.399, 17.162], [0.746, 5.269, 20.626], [2.212, 10.458, 18.808], [0.841, 8.829, 18.473], [1.979, 6.946, 18.696], [3.469, 1.77, 20.824], [8.72, 8.768, 20.823], [8.717, 5.27, 20.822], [9.683, 3.549, 13.579], [10.139, 0.043, 18.928], [4.629, 5.239, 17.009], [8.485, 3.2, 15.166], [8.396, 3.52, 22.64], [5.996, 1.761, 20.63], [6.077, 8.672, 18.401], [0.745, 1.76, 20.628], [3.274, 7.027, 17.151], [7.619, 1.752, 17.244], [7.248, 1.767, 22.214], [4.885, 0.951, 13.813], [3.544, 10.37, 17.097], [0.816, 5.227, 18.478], [0.928, 1.583, 18.502], [8.873, 3.496, 17.239], [4.583, 3.52, 21.116], [6.036, 1.935, 18.468], [3.146, 7.018, 22.638], [5.997, 8.766, 20.63], [0.365, 1.816, 14.021], [9.834, 0.02, 21.111], [7.249, 5.268, 22.214], [3.469, 8.769, 20.823], [0.706, 3.521, 22.582], [4.584, 7.021, 21.113], [5.956, 0.02, 22.586], [0.705, 0.019, 22.584], [2.597, 4.877, 13.072], [5.946, 5.346, 18.547], [2.167, 8.748, 16.914], [9.834, 7.019, 21.111], [2.574, 3.337, 15.332], [4.666, 9.482, 12.676], [1.808, 5.884, 10.773], [3.844, 8.045, 13.892], [2.075, 5.048, 14.772], [8.989, 6.992, 17.638], [10.16, 8.343, 10.58], [10.478, 0.569, 12.8], [0.341, 4.731, 14.469], [9.679, 9.5, 12.768], [8.693, 0.314, 15.101], [1.233, 2.16, 15.5], [1.995, 1.162, 16.7], [10.521, 2.451, 16.776], [4.7, 8.556, 16.972], [6.031, 1.932, 14.97], [8.608, 9.349, 16.005], [7.637, 1.614, 15.452], [3.003, 6.652, 15.076]]}, "run_times": ["melt and quench of 2 cells with the learned potential PET-MAD, 64 runs (163 atoms): 2,232 to 5,127 s each on 4 vCPUs (AMD EPYC, Intel Xeon).", "r²SCAN relaxation, 123 runs (163 atoms): 96 to 1,731 s each on 16 vCPUs (AMD EPYC, Intel Xeon).", "HSE06 single point, 3 runs (163 atoms): 412 to 767 s each on 16 vCPUs (AMD EPYC, Intel Xeon)."]}